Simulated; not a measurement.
{"formula": "CoRuTe4", "space_group": "P2_1/c", "property": "relaxed structure and formation energy", "method": {"name": "r²SCAN", "program": "dft", "known_error": "On magnetic metals in our tests, it missed measured formation enthalpies by 0.08 eV per atom and volumes by 2% on average. Its competing phases and elements may have used any of our builds. Put on one zero, their energies agreed within 0.13 meV per atom in nine of ten, but about one magnetic run in fifty ended in another state."}, "notes": ["A learned potential took the relaxation's first steps, and DFT finished it. No distortion of lower symmetry was looked for, except any that an order of spins or orbitals brings, so the crystal may be unstable against one.", "The values with spin–orbit coupling rest on a further run, with no atom moved and the spins started along c. All the others leave it out.", "The hull is built from a list of measured and predicted phases of these elements, in the same method. Most of those were relaxed by a learned potential and then loosely by DFT, which in a few left the potential's cell as it was.", "In our tests the cohesive energies of 22 transition metals missed by 0.4 eV per atom on average, and a compound carries its elements' errors in proportion.", "The states at the Fermi level are averaged over about 0.1 eV.", "A label such as Te1 counts that element's sites, in the structure's order.", "Our list of phases has no other structure of this formula, so none was compared.", "r²SCAN can give a metal moments that are too large, or that the real one lacks, and can choose the wrong order."], "values": {"formation_energy_eV_per_atom": -0.245, "energy_above_hull_meV_per_atom": 37, "cohesive_energy_eV_per_atom": 3.6, "band_gap_eV": 0.0, "states_at_fermi_level_per_eV_per_atom": 0.32, "unenhanced_sommerfeld_coefficient_mJ_per_K2_per_mol_of_atoms": 0.77, "density_g_per_cm3": 8.4, "volume_Å3_per_atom": 22.08, "magnetic_order": "ferromagnetic", "kind_of_order_is_decided_in_this_method": true, "net_moment_μB_per_formula_unit": 0.95, "formation_energy_with_spin_orbit_eV_per_atom": -0.236, "band_gap_with_spin_orbit_eV": 0.0, "states_at_fermi_level_with_spin_orbit_per_eV_per_atom": 0.32, "dimensions_of_bonding": 3, "is_polar": false, "nearest_neighbours_Å": {"Co–Te": 2.64, "Ru–Te": 2.66}, "neighbours": {"Co": "6 Te (2 at 2.64, 2 at 2.65 and 2 at 2.67 Å) [CoTe₆ octahedron, angles 84 to 96°]", "Ru": "6 Te (4 at 2.66 and 2 at 2.67 Å) [RuTe₆ octahedron, angles 84 to 96°]", "Te1": "2 Co at 2.65 and 2.67 Å, 1 Ru at 2.66 Å and 1 Te at 2.84 Å", "Te2": "1 Co at 2.64 Å, 2 Ru at 2.66 and 2.67 Å and 1 Te at 2.84 Å"}, "lowest_mixture_of_other_formulas": [{"formula": "CoTe2", "space_group": "Pnnm", "share_of_atoms": 0.5, "formation_energy_eV_per_atom": -0.167, "structure_is_from": "the Materials Project"}, {"formula": "RuTe2", "space_group": "Pnnm", "share_of_atoms": 0.5, "formation_energy_eV_per_atom": -0.398, "structure_is_from": "the Materials Project"}], "energy_above_that_mixture_meV_per_atom": 37}, "structure": {"cell": {"a": 6.398, "b": 6.441, "c": 6.429, "beta": 90.25}, "sites": [["Co", "2a", 0, 0, 0], ["Ru", "2d", 0.5, 0, 0.5], ["Te", "4e", 0.1269, 0.1291, 0.627], ["Te", "4e", 0.3714, 0.627, 0.627]], "relaxed_in": "r²SCAN", "before_relaxation": {"source": "a calculated one, made by putting other elements into a structure from the Materials Project or the Crystallography Open Database and relaxing it with the learned potential PET-OMat", "space_group": "P2_1/c", "cell": {"a": 6.379, "b": 6.408, "c": 6.413, "beta": 90.39}, "sites": [["Co", "2a", 0, 0, 0], ["Ru", "2d", 0.5, 0, 0.5], ["Te", "4e", 0.1285, 0.1335, 0.6333], ["Te", "4e", 0.3664, 0.6282, 0.6276]]}}, "notes_on_the_results": {"notes": ["Through its 6 Te, Co shares corners with 4 Co (Co–Te–Co 118°) and 8 Ru. Through its 6 Te, Ru shares corners with 8 Co and 4 Ru (Ru–Te–Ru 117°).", "The formation energy is relative to ferromagnetic fcc Co (lower in r²SCAN than its usual form), hcp Ru and trigonal Te."]}, "run_times": {"relaxation_and_ground_state": ["r²SCAN single point, 2 runs (12 atoms): 27 s (36 k-points, spin-polarised) and 33 s (180 k-points, light settings) on 4 vCPUs (Intel Xeon).", "r²SCAN single point, 23 runs (spin-polarised): from 8 s (12 atoms, 192 k-points, light settings) to 87 s (48 atoms, 48 k-points, light settings) on 16 vCPUs, summing to 15 min.", "r²SCAN relaxation, 2 runs (spin-polarised): 18 s (12 atoms, 150 k-points, 6 steps) and 94 s (24 atoms, 160 k-points, 5 steps) on 16 vCPUs (AMD EPYC).", "r²SCAN single point with band energies (12 atoms, 320 k-points, bands at 226 k-points, spin-polarised): 65 s on 16 vCPUs (Intel Xeon).", "r²SCAN single point with density of states (12 atoms, 90 k-points, 720-point k-mesh for the density of states, spin-polarised): 30 s on 16 vCPUs (Intel Xeon).", "r²SCAN+SOC single point with density of states (12 atoms, 90 k-points, 720-point k-mesh for the density of states): 3.0 min on 16 vCPUs (Intel Xeon).", "Together these used 5.9 vCPU-hours."]}}